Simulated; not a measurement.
{"formula": "CuVF6", "space_group": "I4/mmm", "property": "orbital make-up of the electronic states", "method": {"name": "r²SCAN, with Löwdin's projections of the states", "program": "our DFT code", "known_error": "In our tests on 61 crystals, our DFT code and VASP agreed within 0.05 eV on a centre and 1 point on a share nine times in ten, but another choice of orbitals often changes a share by 10 to 60% of itself, and typically moves a centre by 0.1 eV, or by 0.3 for an early metal's d and 0.7 for a metal's p."}, "notes": ["Our DFT code projects the states on free atoms' orbitals, made orthogonal by Löwdin's method, and our own script averages over energy, so counts and shares are approximate.", "A shell's centre is the mean energy of the middle 80% of its filled states, over all its element's atoms, and its marks are the means around their 10% and 90% points. Its count includes its share of the bonds, so a formally empty shell has one too.", "What a shell has below the lowest energy that is counted, as in the 2s bands of N, O and F, is left out, so its count can be short.", "Energies are from the valence-band top, and states are counted down to −12 eV. A shell may have gaps between its marks, so its centre is a mean and needn't be a level. Weight in a distant band can pull a mark far out, and the centre too.", "The shares of the highest filled and the lowest empty state are means over any states that are degenerate with them. Those within 0.3 eV can differ, since a flatter band nearby can outweigh that state.", "The rest of the states lies in shells that aren't named, such as most elements' outer s, or in no orbital, as between the atoms. Most metals' empty p shells aren't projected on, so their neighbours' counts and shares take in part of that weight.", "The remaining notes are on the crystal's structure and ground state.", "r²SCAN can choose the wrong magnetic order, or give one to a crystal that really has none."], "caution": "The crystal's structure or ground state is in some doubt; see the notes after the results.", "structure": {"cell": {"a": 5.343, "c": 8.087}, "sites": [["Cu", "2a", 0, 0, 0], ["V", "2b", 0, 0, 0.5], ["F", "4e", 0, 0, 0.2803], ["F", "8h", 0.2509, 0.2509, 0]], "relaxed_in": "r²SCAN", "starting_structure": "a calculated one from the Open Quantum Materials Database"}, "values": {"filled_shells": {"Cu 3d": {"electrons_per_atom": 9.0, "centre_eV": -2.76, "lower_mark_eV": -5.9, "upper_mark_eV": -1.4}, "V 3d": {"electrons_per_atom": 2.7, "centre_eV": -4.35, "lower_mark_eV": -7.1, "upper_mark_eV": -0.1}, "F 2p": {"electrons_per_atom": 5.6, "centre_eV": -4.74, "lower_mark_eV": -6.8, "upper_mark_eV": -3.0}}, "shares_within_0.3_eV_of_the_valence_band_top_percent": {"V 3d": 73, "F 2p": 24, "Cu 3d": 1, "the rest": 2}, "shares_within_0.3_eV_of_the_conduction_band_bottom_percent": {"Cu 3d": 74, "V 3d": 11, "F 2p": 9, "the rest": 5}, "shares_of_the_highest_filled_state_percent": {"V 3d": 72, "F 2p": 27, "the rest": 1}, "shares_of_the_lowest_empty_state_percent": {"Cu 3d": 74, "V 3d": 16, "F 2p": 4, "the rest": 6}}, "ground_state": {"method": "r²SCAN", "program": "our DFT code", "energy_above_hull_meV_per_atom": 35, "magnetic_order": "ferrimagnetic"}, "notes_on_the_results": {"notes": ["The remaining notes are on the crystal's structure and ground state.", "The crystal's relaxation began in space group Fm-3m with 8 atoms in the primitive cell, and didn't keep that symmetry.", "The crystal lies 35 meV per atom above another structure of this formula, one from OQMD in space group P-1.", "Without a U, the gap in r²SCAN of a compound with moments on an open d shell can be several times too narrow."]}, "run_times": {"this_property": ["Our DFT code, r²SCAN single point with density of states (32 atoms, 4×4×4 k-mesh, 448-point k-mesh for the density of states, spin-polarised): 4.3 min on 16 vCPUs (Intel Xeon)."]}}